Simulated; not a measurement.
{"formula": "TlMnF4", "space_group": "C2/c", "property": "Bader charges", "method": {"name": "r²SCAN+U (U = 1.7 eV on Mn), with Bader's analysis of the density", "program": "our DFT code", "known_error": "In our tests on over 100 crystals, our DFT code's and VASP's mean charges of an element differed by 0.01 e in the median, and by about 0.3 e at most, in perchlorates, where our DFT code's match a calculation with all the electrons."}, "notes": ["A Bader charge is not an oxidation state: in a salt it's usually smaller, and in an alloy it also counts how the atoms share the space.", "Our own script averages the atoms' charges, and gives any maximum of the density on a bond between two like atoms of a non-metal or metalloid to those atoms.", "The values leave out spin–orbit coupling.", "The remaining notes are on the crystal's structure and ground state.", "In our tests on five chlorides and bromides, the gap in r²SCAN with a U was up to 1.5 eV too narrow. We have tested no fluoride, whose gap may be several eV too narrow.", "r²SCAN+U can choose the wrong magnetic order, or give one to a crystal that really has none."], "caution": "The crystal's structure or ground state is in some doubt; see the notes after the results.", "structure": {"cell": {"a": 13.368, "b": 5.402, "c": 5.414, "beta": 111.93}, "sites": [["Tl", "4e", 0, 0.229, 0.25], ["Mn", "4c", 0.25, 0.25, 0], ["F", "8f", 0.1098, 0.3537, 0.9089], ["F", "8f", 0.2082, 0.0686, 0.6826]], "relaxed_in": "r²SCAN+U (U = 1.7 eV on Mn)", "starting_structure": "a calculated one from the Materials Project"}, "values": {"mean_charges_e": {"Tl": 0.9, "Mn": 2.05, "F": -0.74}, "mean_basin_volumes_Å3": {"Tl": 27.3, "Mn": 7.7, "F": 13.9}}, "ground_state": {"method": "r²SCAN+U", "program": "our DFT code", "energy_above_hull_meV_per_atom": 0, "magnetic_order": "ferromagnetic", "kind_of_order_is_decided_in_this_method": false}, "notes_on_the_results": {"notes": ["The remaining notes are on the crystal's structure and ground state.", "The magnetic order is undecided, since the lowest states are too close to rank with confidence.", "The gap depends on the order: in r²SCAN+U and on the same k-points, another state, with opposed spins and no net moment, has a gap that is 0.13 eV wider."]}, "run_times": {"this_property": ["Our DFT code, r²SCAN+U single point with Bader charges (12 atoms, 256 k-points, spin-polarised): 25 s on 16 vCPUs (AMD EPYC)."]}}